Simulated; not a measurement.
{"formula": "Ti2Fe2CoRhGa2", "space_group": "P-4m2", "property": "electric field gradients and quadrupole couplings", "method": {"name": "r²SCAN", "program": "dft", "known_error": "In our tests on 74 crystals, none a known magnet or with a U, 83 quadrupole couplings lay typically 10% from the measured ones, but small ones can be far off, and in four salts with nearly degenerate d orbitals Fe's Mössbauer splittings were mostly 1.6 to 3 times too large."}, "notes": ["The gradients are for atoms at rest. Vzz is the tensor's principal value of largest size. A coupling is the size of eQVzz/h, for the isotope's tabulated quadrupole moment Q (Stone, IAEA, INDC(NDS)-0833, 2021). A site's number counts its element's sites in the structure's order.", "The remaining notes are on the crystal's structure and ground state.", "r²SCAN puts the magnetic metals Cr, Fe and Co too low in energy beside many of their compounds, so one that has been made can seem unstable, most of all where that element is among its competing phases."], "caution": "Some of these results are doubtful; see the notes after them.", "values": {"sites": {"Ti": {"Vzz_1e21_V_per_m2": 0.64, "asymmetry": 0.85, "isotope": "49Ti", "quadrupole_coupling_size_MHz": 3.84, "highest_NQR_line_MHz": 0.759}, "Fe1": {"Vzz_1e21_V_per_m2": -0.96, "asymmetry": 0.05}, "Fe2": {"Vzz_1e21_V_per_m2": 1.15, "asymmetry": 0.04}, "Co": {"Vzz_1e21_V_per_m2": -0.57, "asymmetry": 0.12, "isotope": "59Co", "quadrupole_coupling_size_MHz": 5.83, "highest_NQR_line_MHz": 1.25}, "Rh": {"Vzz_1e21_V_per_m2": 0.8, "asymmetry": 0.18}, "Ga": {"Vzz_1e21_V_per_m2": -0.64, "asymmetry": 0.93, "Vzz_axis": "at right angles to c", "isotope": "69Ga", "quadrupole_coupling_size_MHz": 2.63, "highest_NQR_line_MHz": 1.49}}}, "structure": {"cell": {"a": 4.134, "c": 5.857}, "sites": [["Ti", "2g", 0, 0.5, 0.2442], ["Fe", "1a", 0, 0, 0], ["Fe", "1c", 0.5, 0.5, 0.5], ["Co", "1b", 0.5, 0.5, 0], ["Rh", "1d", 0, 0, 0.5], ["Ga", "2g", 0, 0.5, 0.7574]], "relaxed_in": "r²SCAN", "starting_structure": "a calculated one from the Open Quantum Materials Database"}, "ground_state": {"method": "r²SCAN", "program": "dft", "energy_above_hull_meV_per_atom": 44, "magnetic_order": "antiferromagnetic"}, "notes_on_the_results": {"notes": ["By Löwdin's projections, Ga's p orbital along the axis of Vzz holds 0.92 electrons, and the two across it 0.93 each on average. These counts move charge from anions to cations, so they compare only between sites with like neighbours, and to about 0.03 electron. In our tests an imbalance of under 0.2 electron followed the gradient poorly.", "At Ti, Fe1, Fe2, Co and Rh, a coarser mesh of k-points may change the gradient by up to a quarter, or by 0.04 × 10²¹ V/m² where it is small.", "The gradients are those of the magnetic state, whose order, uneven filling of the orbitals or slight distortion can give a site a gradient or an asymmetry that the structure's symmetry forbids. Where it makes a site's atoms differ, the largest is given. Vzz runs from −0.64 to +0.60 at Ga and from +0.60 to +0.64 at Ti. An NQR line leaves out the hyperfine field of that order, which would split it.", "Where the asymmetry is near 1, Vzz's sign and axis say little.", "The remaining notes are on the crystal's structure and ground state.", "DFT often gives a metal weak moments that the real one lacks, so this one's may not be real."]}, "run_times": {"this_property": ["r²SCAN single point with electric field gradients, 6 runs (16 atoms, spin-polarised): from 85 s (432 k-points) to 3.5 min (960 k-points) on 16 vCPUs (AMD EPYC), summing to 15 min.", "r²SCAN single point, 2 runs (16 atoms, 432 k-points, spin-polarised): 93 s to 2.3 min each on 16 vCPUs (AMD EPYC).", "Together these used 5.0 vCPU-hours."]}}